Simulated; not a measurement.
{"material": "ZrO2 with Mg on 6.25% of the cation sites and compensating vacancies on 3.12% of the O sites, as a (001) film at +2% biaxial strain", "series": ["ZrO2 with n Mg on cation sites and n anion vacancies, in a cell of 32 formula units, as a (001) film at +2% strain: the number n changes", "Fluorite oxides with 2 Mg on cation sites and 2 anion vacancies, in a cell of 32 formula units, as a (001) film at +2% strain: the host changes", "ZrO2 with 2 X on cation sites and 2 anion vacancies, in a cell of 32 formula units, as a (001) film at +2% strain: the element X changes", "ZrO2 with 2 Mg on cation sites and 2 anion vacancies, in a cell of 32 formula units, as a (001) film: the strain changes"], "method": "Plane-wave PAW DFT in our DFT code, with static nuclei, in a neutral periodic cell of 32 formula units, Zr30Mg2O62. Structures were searched with the learned potential PET-MAD, which also proposed the steps, and relaxed on r²SCAN+rVV10's forces at the k-point (¼, ¼, ¼). Values in r²SCAN, PBEsol and LDA are each relaxed again in that functional, on its own lattice, and HSE06's are single points on the r²SCAN+rVV10 structures. Energies, gaps and charges are taken on four k-points that include Γ, after a search for lower electronic states, which also tries spin in the main method, and in the others if the gap is narrow. A gap is between the last filled and the first empty level there, a defect's included. The smooth cutoff is centred at 570 eV, or 510 eV in HSE06. The film is a bulk cell with no surfaces, whose plane is held at this strain from the same composition's stress-free polar phase (positive is tensile). It can stretch and shear out of that plane. The polar phase's long axis is a, its polar and spacer layers alternate along b, and its polar axis is c. Space groups are those of the pure oxides. Each phase was tested for a plateau by relaxing its atoms further, towards 0.001 eV/Å, and then its cell if they moved, and any fall of over 0.5 meV per formula unit was kept. The cations are in one fixed quasi-random arrangement. Coordinations are Hoppe's effective ones, with their weighted bond lengths. PET-MAD tried each compensating vacancy or guest anion on each site in turn, separately in each stress-free phase. With several such vacancies that reaches only a few of their arrangements, so a phase's lowest one may lie several to tens of meV per formula unit under the one that is given. The search for the tetragonal phase leans against forms in which Hf and Zr lose their eighth bond, and of two searches for a sevenfold phase, one that keeps it whole is preferred to one that half collapses. Each rival phase is clamped to the same plane, in the lowest of the orientations that fit it best. The polar phase has the film's named orientation, and is listed again in its own lowest one, which is the fair match for its rivals. Lattices are in the first one's axes. The orientations that are tried follow the pure phase's shape and symmetry, so with dopants or vacancies an untried one can lie lower. The other methods keep the main one's orientations, which needn't be their lowest, as the functionals differ in how far they favour a denser one. A phase that wasn't found may last in an orientation that fits less well. Two cells' levels are lined up by the mean electrostatic potential at their O atoms. There is no vibrational, surface or interface energy.", "known_errors": ["The checks against measurements give mean differences, for r²SCAN+rVV10 unless another method is named. Our marks were set beforehand. A value's is in brackets, and changes between compositions or stresses have to be within 50% of their size, with 80% going the right way.", "The polar phase's lattice constants, against measured ones of HfO2 with Ce, Y or Zr and of ZrO2: 0.6% off on 16 values (mark 1%). This met our marks.", "The HSE06 gap, against a film of Hf0.5Zr0.5O2: 6% too high on 1 value (mark 10%). This met our marks.", "The tetragonal phase's energy over the monoclinic's at 0 K, against the heats of that change in hot HfO2 and ZrO2: 28% too high on 2 values (mark 30%); the change is 98% off. This missed our marks.", "Whether the dopants with which one lab found a high remanent polarisation (Y, La, Sr, Ba, Nd, Sm and Er) favour polar over monoclinic HfO2, at 6.25%, more than those with a low one (Al, Ga, In, Mg, Co and Ni): 42 of 42 pairs go the right way. This met our marks. The order within either group wasn't tested.", "Which way HfO2's phases move with more Y, Sr, Ba, Mg or Ce, against experiment: 5 of 6 go the right way. This met our marks. The wrong one is Mg's.", "Other dopants weren't checked, nor the effects of vacancies or strain.", "VASP's r²SCAN+rVV10 differs by 6% on 23 energies (of 36 meV per formula unit on average).", "In undoped crystals, on 33 energies (of 47 meV per formula unit on average), the differences from the RPA are 6% for r²SCAN+rVV10, 33% for r²SCAN, 13% for PBEsol, 35% for LDA and 50% for HSE06.", "A doped cell's stress-free phases are searched twice, the second time harder. So a lower form may remain.", "Another quasi-random arrangement of the dopants changed 84 energies between phases by 24% on average, and 28 meV per formula unit at most."], "doubts": ["Some of these results are doubtful; see the notes after them."], "energy_over_the_polar_phase_meV_per_formula_unit": {"monoclinic (P2₁/c)": {"r²SCAN+rVV10": -69.3, "r²SCAN": -82.6, "PBEsol": -83.5, "HSE06": -97.4, "methods_agree_on_the_sign": "yes among these, but the polar phase isn't kept in LDA"}, "antipolar orthorhombic (Pbca)": {"r²SCAN+rVV10": -17.0, "r²SCAN": -11.1, "PBEsol": -15.6, "HSE06": -8.5, "methods_agree_on_the_sign": "yes among these, but the polar phase isn't kept in LDA"}, "tetragonal (P4₂/nmc)": {"r²SCAN+rVV10": 2.7, "HSE06": 6.2, "methods_agree_on_the_sign": "yes among these, but the polar phase isn't kept in LDA, and there is no value in r²SCAN and PBEsol"}, "best-oriented polar": {"r²SCAN+rVV10": -15.1, "r²SCAN": -15.3, "PBEsol": -14.5, "HSE06": -16.5, "methods_agree_on_the_sign": "yes among these, but the polar phase isn't kept in LDA"}}, "lowest_of_these": {"r²SCAN+rVV10": "monoclinic", "r²SCAN": "monoclinic", "PBEsol": "monoclinic", "HSE06": "monoclinic"}, "changes": {"from": "ZrO2 with Mg on 6.25% of the cation sites and compensating vacancies on 3.12% of the O sites, as a (001) film at 0% biaxial strain", "the monoclinic (P2₁/c) phase's energy over that of the polar phase in the film's named orientation, in meV per formula unit": {"methods_agree_on_the_sign": "yes among these, but the polar phase isn't kept in LDA", "note": "In the other case a cell that this rests on has partly collapsed towards another phase or variant. Its record lists a further doubt on this."}, "the antipolar orthorhombic (Pbca) phase's energy over that of the polar phase in the film's named orientation, in meV per formula unit": {"methods_agree_on_the_sign": "yes among these, but the polar phase isn't kept in LDA", "note": "In the other case a cell that this rests on has partly collapsed towards another phase or variant. Its record lists a further doubt on this."}, "the tetragonal (P4₂/nmc) phase's energy over that of the polar phase in the film's named orientation, in meV per formula unit": {"methods_agree_on_the_sign": "yes among these, but the polar phase isn't kept in LDA, and there is no value in r²SCAN and PBEsol", "note": "In the other case a cell that this rests on has partly collapsed towards another phase or variant. Its record lists a further doubt on this."}, "the best-oriented polar phase's energy over that of the polar phase in the film's named orientation, in meV per formula unit": {"methods_agree_on_the_sign": "yes among these, but the polar phase isn't kept in LDA", "note": "In the other case a cell that this rests on has partly collapsed towards another phase or variant. Its record lists a further doubt on this."}, "the polar phase's gap, in eV": {"r²SCAN+rVV10": -0.14, "r²SCAN": 0.01, "PBEsol": -0.01, "HSE06": -0.14, "methods_agree_on_the_sign": "too close to tell among these, but the polar phase isn't kept in LDA", "note": "In the other case a cell that this rests on has partly collapsed towards another phase or variant. Its record lists a further doubt on this."}, "the polar phase's last filled and first empty levels, in eV": {"HSE06": [-0.08, -0.22]}}, "phases": {"polar orthorhombic (Pca2₁)": {"search": "PET-MAD relaxed 17 starts, of which 17 kept this phase, and r²SCAN+rVV10 refined 1.", "r²SCAN+rVV10": {"a_b_c_A": [5.344, 5.168, 5.039], "angles_deg": [90.5, 89.9, 90.0], "volume_per_cation_site_A3": 34.79, "by_element": {"Mg": {"coordination": 5.3, "bond_A": 2.104, "bader_charge_e": 1.77}, "Zr": {"coordination": 6.4, "bond_A": 2.147, "bader_charge_e": 2.68}, "O": {"coordination": 3.3, "bond_A": 2.146, "bader_charge_e": -1.36}}, "mean_anion_shifts_from_fluorite_A": {"tetragonal_along_a": 0.35, "polar_along_c": 0.217, "antipolar_along_c": 0.227}, "mean_stress_in_the_plane_GPa": 7.4, "rms_shift_from_the_pure_phase_A": 0.17}, "r²SCAN": {"a_b_c_A": [5.362, 5.179, 5.056], "angles_deg": [90.6, 90.0, 90.0]}, "PBEsol": {"a_b_c_A": [5.332, 5.157, 5.026], "angles_deg": [90.5, 89.9, 90.0]}, "gap_eV": {"r²SCAN+rVV10": 4.15, "r²SCAN": 4.24, "PBEsol": 3.7, "HSE06": 5.25}, "lowest_sites_found": [{"what": "anion vacancy", "bonded_sites": ["Mg", "Zr", "Zr"], "nearest_dopant_A": 2.2, "nearest_vacancy_A": 3.0}, {"what": "anion vacancy", "bonded_sites": ["Mg", "Zr", "Zr"], "nearest_dopant_A": 2.1, "nearest_vacancy_A": 3.0}]}, "monoclinic (P2₁/c)": {"search": "PET-MAD relaxed 20 starts, of which 20 kept this phase, and r²SCAN+rVV10 refined 2.", "r²SCAN+rVV10": {"a_b_c_A": [5.344, 5.168, 5.141], "angles_deg": [90.1, 99.3, 90.0], "volume_per_cation_site_A3": 35.03, "by_element": {"Mg": {"coordination": 5.7, "bond_A": 2.115, "bader_charge_e": 1.77}, "Zr": {"coordination": 6.5, "bond_A": 2.135, "bader_charge_e": 2.68}, "O": {"coordination": 3.4, "bond_A": 2.136, "bader_charge_e": -1.35}}, "mean_stress_in_the_plane_GPa": 0.6}, "r²SCAN": {"a_b_c_A": [5.362, 5.179, 5.154], "angles_deg": [90.1, 99.3, 90.0]}, "PBEsol": {"a_b_c_A": [5.332, 5.157, 5.135], "angles_deg": [90.1, 99.6, 90.0]}, "gap_eV": {"r²SCAN+rVV10": 4.06, "r²SCAN": 4.1, "PBEsol": 3.6, "HSE06": 5.17}, "last_filled_and_first_empty_levels'_shifts_from_the_polar_phase_eV": {"HSE06": [-0.04, -0.12]}, "lowest_sites_found": [{"what": "anion vacancy", "bonded_sites": ["Mg", "Zr", "Zr"], "nearest_dopant_A": 2.0, "nearest_vacancy_A": 6.2}, {"what": "anion vacancy", "bonded_sites": ["Mg", "Zr", "Zr"], "nearest_dopant_A": 2.0, "nearest_vacancy_A": 6.2}]}, "antipolar orthorhombic (Pbca)": {"search": "PET-MAD relaxed 18 starts, of which 18 kept this phase, and r²SCAN+rVV10 refined 1.", "r²SCAN+rVV10": {"a_b_c_A": [5.344, 5.168, 4.961], "angles_deg": [90.1, 89.4, 90.0], "volume_per_cation_site_A3": 34.25, "by_element": {"Mg": {"coordination": 5.6, "bond_A": 2.143, "bader_charge_e": 1.77}, "Zr": {"coordination": 6.6, "bond_A": 2.152, "bader_charge_e": 2.68}, "O": {"coordination": 3.4, "bond_A": 2.151, "bader_charge_e": -1.35}}, "mean_stress_in_the_plane_GPa": 6.1}, "r²SCAN": {"a_b_c_A": [5.362, 5.179, 4.974], "angles_deg": [90.2, 89.4, 90.0]}, "PBEsol": {"a_b_c_A": [5.332, 5.157, 4.951], "angles_deg": [90.2, 89.4, 90.0]}, "gap_eV": {"r²SCAN+rVV10": 4.02, "r²SCAN": 4.05, "PBEsol": 3.55, "HSE06": 5.13}, "last_filled_and_first_empty_levels'_shifts_from_the_polar_phase_eV": {"HSE06": [-0.02, -0.14]}, "lowest_sites_found": [{"what": "anion vacancy", "bonded_sites": ["Mg", "Zr", "Zr"], "nearest_dopant_A": 2.2, "nearest_vacancy_A": 4.7}, {"what": "anion vacancy", "bonded_sites": ["Mg", "Zr", "Zr"], "nearest_dopant_A": 2.0, "nearest_vacancy_A": 4.7}]}, "tetragonal (P4₂/nmc)": {"search": "PET-MAD relaxed 25 starts, of which 22 kept this phase, and r²SCAN+rVV10 refined 4.", "r²SCAN+rVV10": {"a_b_c_A": [5.344, 5.168, 5.032], "angles_deg": [90.9, 88.7, 90.0], "volume_per_cation_site_A3": 34.73, "by_element": {"Mg": {"coordination": 4.7, "bond_A": 2.071, "bader_charge_e": 1.77}, "Zr": {"coordination": 6.2, "bond_A": 2.146, "bader_charge_e": 2.69}, "O": {"coordination": 3.2, "bond_A": 2.144, "bader_charge_e": -1.36}}, "mean_stress_in_the_plane_GPa": 8.3, "rms_shift_from_the_pure_phase_A": 0.22, "share_of_Hf_and_Zr_with_eight_bonds_of_those_that_vacancies_allow": 0.53}, "gap_eV": {"r²SCAN+rVV10": 4.34, "HSE06": 5.49}, "last_filled_and_first_empty_levels'_shifts_from_the_polar_phase_eV": {"HSE06": [-0.11, 0.12]}, "lowest_sites_found": [{"what": "anion vacancy", "bonded_sites": ["Mg", "Zr", "Zr", "Zr"], "nearest_dopant_A": 2.1, "nearest_vacancy_A": 5.7}, {"what": "anion vacancy", "bonded_sites": ["Mg", "Zr", "Zr", "Zr"], "nearest_dopant_A": 2.1, "nearest_vacancy_A": 5.7}]}, "best-oriented polar": {"search": "PET-MAD relaxed 18 starts, of which 18 kept this phase, and r²SCAN+rVV10 refined 2.", "r²SCAN+rVV10": {"a_b_c_A": [5.344, 5.168, 5.011], "angles_deg": [90.5, 91.1, 90.0], "volume_per_cation_site_A3": 34.59, "by_element": {"Mg": {"coordination": 5.3, "bond_A": 2.099, "bader_charge_e": 1.77}, "Zr": {"coordination": 6.4, "bond_A": 2.144, "bader_charge_e": 2.68}, "O": {"coordination": 3.3, "bond_A": 2.143, "bader_charge_e": -1.35}}, "mean_stress_in_the_plane_GPa": 5.5}, "r²SCAN": {"a_b_c_A": [5.362, 5.179, 5.025], "angles_deg": [90.5, 91.2, 90.0]}, "PBEsol": {"a_b_c_A": [5.332, 5.157, 4.998], "angles_deg": [90.4, 91.1, 90.0]}, "gap_eV": {"r²SCAN+rVV10": 4.13, "r²SCAN": 4.22, "PBEsol": 3.7, "HSE06": 5.24}, "last_filled_and_first_empty_levels'_shifts_from_the_polar_phase_eV": {"HSE06": [-0.01, -0.02]}}, "non-polar orthorhombic (Pbcn)": {"not_found": "It wasn't found without stress, so it wasn't tried as a film."}}, "r²SCAN+rVV10_structure_of_the_polar_phase": {"cell_A": [[10.687, 0.0, 0.0], [0.0, 10.337, 0.0], [0.025, -0.093, 10.078]], "fractional_positions": {"Mg": "0.0201 0.9975 0.0156; 0.2262 0.5439 0.2408", "Zr": "0.0197 0.0076 0.4957; 0.9913 0.2422 0.2385; 0.9907 0.2422 0.7516; 0.0177 0.5073 0.0054; 0.9965 0.5159 0.5079; 0.9855 0.7439 0.2520; 0.9830 0.7524 0.7635; 0.2336 0.0074 0.2493; 0.2292 0.9944 0.7572; 0.2487 0.2328 0.9849; 0.2787 0.2185 0.5103; 0.2335 0.5053 0.7431; 0.2623 0.7407 0.9960; 0.2629 0.7383 0.4986; 0.5090 0.0066 0.0053; 0.5223 0.9998 0.4976; 0.5045 0.2388 0.2596; 0.4898 0.2482 0.7551; 0.5104 0.5099 0.9951; 0.5072 0.5063 0.4904; 0.4830 0.7408 0.2477; 0.4839 0.7412 0.7460; 0.7447 0.0095 0.2421; 0.7327 0.0091 0.7554; 0.7655 0.2438 0.9975; 0.7737 0.2423 0.4979; 0.7333 0.5091 0.2471; 0.7328 0.5099 0.7484; 0.7654 0.7459 0.9999; 0.7623 0.7484 0.5045", "O": "0.1421 0.1399 0.1266; 0.1251 0.1547 0.3785; 0.1460 0.1292 0.6279; 0.1089 0.1386 0.8747; 0.1015 0.3986 0.1674; 0.0826 0.3931 0.6439; 0.1740 0.3977 0.9069; 0.1291 0.6591 0.1216; 0.1046 0.6227 0.3771; 0.1370 0.6371 0.6240; 0.1092 0.6311 0.8727; 0.0678 0.9122 0.1979; 0.1878 0.9086 0.4285; 0.0656 0.9038 0.6716; 0.1733 0.8953 0.9214; 0.3874 0.1440 0.1274; 0.3771 0.0979 0.3768; 0.3982 0.1097 0.6261; 0.3552 0.1039 0.8765; 0.4008 0.3503 0.4020; 0.3251 0.3421 0.6672; 0.4191 0.3464 0.9269; 0.3850 0.6104 0.1195; 0.3560 0.6125 0.3698; 0.3862 0.6054 0.6200; 0.3597 0.6085 0.8690; 0.3242 0.8541 0.1659; 0.4355 0.8379 0.4275; 0.3179 0.8381 0.6746; 0.4301 0.8451 0.9208; 0.6418 0.1420 0.1263; 0.6232 0.1378 0.3772; 0.6471 0.1426 0.6270; 0.6014 0.1371 0.8791; 0.5601 0.4040 0.1682; 0.6684 0.3932 0.4114; 0.5678 0.4041 0.6650; 0.6723 0.4006 0.9134; 0.6358 0.6390 0.1233; 0.6055 0.6357 0.3719; 0.6349 0.6384 0.6211; 0.6090 0.6417 0.8725; 0.5675 0.9112 0.1794; 0.6872 0.9078 0.4231; 0.5689 0.9036 0.6728; 0.6767 0.9103 0.9307; 0.8878 0.1111 0.1168; 0.8725 0.1096 0.3695; 0.8987 0.1171 0.6177; 0.8489 0.1292 0.8590; 0.8266 0.3497 0.1681; 0.9378 0.3509 0.4107; 0.8284 0.3587 0.6591; 0.9300 0.3512 0.9193; 0.8873 0.6051 0.1295; 0.8503 0.6100 0.3804; 0.8850 0.6179 0.6322; 0.8565 0.6091 0.8784; 0.8179 0.8387 0.1800; 0.9346 0.8397 0.4333; 0.8159 0.8471 0.6797; 0.9246 0.8447 0.9300"}}, "notes_on_the_results": {"doubts": ["In LDA the stress-free polar phase wasn't kept, so it has no film.", "The cell that is listed as tetragonal is so only on average. It has distorted with the cell's own period, and only 53% of the Hf and Zr that could have eight bonds keep them. An undistorted tetragonal phase would lie higher.", "In r²SCAN, the tetragonal phase distorted past our own limits for counting it as that phase. It ended 0.55 Å rms from the pure tetragonal phase, with 6 atoms over 0.7 Å from its sites, and 19% of the way to the antipolar phase.", "In PBEsol, the tetragonal phase distorted past our own limits for counting it as that phase. It ended 0.56 Å rms from the pure tetragonal phase, with 10 atoms over 0.7 Å from its sites, and 20% of the way to the antipolar phase."]}, "run_times": ["one phase's search with PET-MAD, and its r²SCAN+rVV10 relaxations in our DFT code, 10 runs (94 atoms): 990 to 9,045 s each on 4 vCPUs (AMD EPYC).", "tighter r²SCAN+rVV10 relaxations of the phases in our DFT code, 6 runs (94 atoms): 50 to 329 s each on 8 vCPUs (AMD EPYC 9755, Intel Xeon).", "one phase's r²SCAN+rVV10 relaxations in our DFT code as a clamped film, with starts and steps from PET-MAD, 5 runs (94 atoms): 171 to 883 s each on 8 vCPUs (AMD EPYC, AMD EPYC 9755, Intel Xeon).", "r²SCAN+rVV10 single points in our DFT code, with a search for lower electronic states and Bader charges (94 atoms): 1,260 s on 8 vCPUs (AMD EPYC 9755).", "the phases, bands and saddle relaxed again in r²SCAN, in our DFT code, with steps from PET-MAD (94 atoms): 2,344 s on 8 vCPUs (AMD EPYC 9755).", "tighter r²SCAN relaxations of the phases in our DFT code (94 atoms): 251 s on 8 vCPUs (AMD EPYC 9755).", "r²SCAN single points in our DFT code, with a search for lower electronic states (94 atoms): 551 s on 8 vCPUs (AMD EPYC 9755).", "the phases, bands and saddle relaxed again in PBEsol, in our DFT code, with steps from PET-MAD (94 atoms): 2,162 s on 8 vCPUs (AMD EPYC 9755).", "tighter PBEsol relaxations of the phases in our DFT code (94 atoms): 127 s on 8 vCPUs (AMD EPYC 9755).", "PBEsol single points in our DFT code, with a search for lower electronic states (94 atoms): 120 s on 8 vCPUs (AMD EPYC 9755).", "the phases, bands and saddle relaxed again in LDA, in our DFT code, with steps from PET-MAD (94 atoms): 93 s on 8 vCPUs (AMD EPYC 9755).", "HSE06 single points in our DFT code, with a search for lower electronic states (94 atoms): 57 s on one H100.", "r²SCAN+rVV10 single points in our DFT code, with a search for lower electronic states (94 atoms): 185 s on 8 vCPUs (AMD EPYC 9755)."]}